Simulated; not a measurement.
{"formula": "TlCaMnCl5", "space_group": "C2/c", "property": "magnetic ground state among collinear orders", "method": {"name": "r²SCAN+U+rVV10 (U = 1.7 eV on Mn)", "program": "dft", "known_error": "On oxides and halides with a U in our tests, it told rightly whether a magnet has a net moment or is an antiferromagnet in 158 of 184, missed measured ordered moments by 0.3 μB on average, and gave an order to 10 of 11 that really have none. Its competing phases and elements may have used any of our builds. Put on one zero, their energies agreed within 0.13 meV per atom in nine of ten, but about one magnetic run in fifty ended in another state."}, "notes": ["The moments are spins alone, and a site's is that within a sphere whose radius is about 0.4 of its atom's shortest bond.", "A label such as Cl3 counts that element's sites, in the structure's order.", "The values with spin–orbit coupling rest on a further run, with no atom moved and the spins started along c. All the others leave it out.", "In our tests on five chlorides and bromides, the gap in r²SCAN with a U was up to 1.5 eV too narrow.", "With spin–orbit coupling a gap in r²SCAN+U+rVV10 is usually too narrow, so it needn't be nearer the real one than the gap without."], "caution": "Some of these results are doubtful; see the notes after them.", "structure": {"cell": {"a": 8.756, "b": 11.974, "c": 9.573, "beta": 111.59}, "sites": [["Tl", "4e", 0, 0.3448, 0.25], ["Ca", "4a", 0, 0, 0], ["Mn", "4e", 0, 0.6803, 0.25], ["Cl", "4e", 0, 0.091, 0.25], ["Cl", "8f", 0.1217, 0.2066, 0.6163], ["Cl", "8f", 0.1817, 0.4307, 0.9482]], "relaxed_in": "r²SCAN+U+rVV10 (U = 1.7 eV on Mn)", "starting_structure": "a calculated one from the Alexandria database"}, "values": {"magnetic_order": "antiferromagnetic", "kind_of_order_is_decided_in_this_method": false, "net_moment_μB_per_formula_unit": 0.0, "site_moments_μB": {"Mn": [4.35, -4.35], "Cl3": [0.03, -0.03]}, "with_spin_orbit": {"sizes_of_spin_moments_μB": {"Mn": 4.35}}, "without_it_on_the_same_k_points": {"sizes_of_spin_moments_μB": {"Mn": 4.35}}, "list_of_orders": [{"order": "spins opposed in all of the Mn–Mn pairs at 5.43 Å and none at 6.45 Å", "energy_meV_per_magnetic_atom": -0.2}, {"order": "spins opposed in all of the Mn–Mn pairs at 5.43 Å and half at 6.45 Å", "energy_meV_per_magnetic_atom": -0.2}, {"order": "spins opposed in half of the Mn–Mn pairs at 5.43 Å and none at 6.45 Å", "energy_meV_per_magnetic_atom": -0.2}, {"order": "spins opposed in half of the Mn–Mn pairs at 5.43 Å and half at 6.45 Å", "energy_meV_per_magnetic_atom": -0.2}, {"order": "the ground state's order (spins opposed in all of the Mn–Mn pairs at 5.43 Å and all at 6.45 Å)", "energy_meV_per_magnetic_atom": -0.2}, {"order": "parallel spins", "energy_meV_per_magnetic_atom": 0}]}, "ground_state": {"method": "r²SCAN+U+rVV10", "program": "dft", "energy_above_hull_meV_per_atom": 63}, "notes_on_the_results": {"notes": ["By their coarse meshes of k-points, the list's energies can be several meV off.", "The lowest orders that were compared lie within 1 meV per magnetic atom of each other, so in this method the crystal would order only below about 10 K, if at all, unless other pairs of spins couple more strongly.", "The magnetic order is undecided, since the lowest states are too close to rank with confidence. One of them has a net moment of 5.0 μB per formula unit, and the values are for another. Spins are opposed in all of the Mn–Mn pairs at 5.43 Å and in all at 6.45 Å. The spins form alternating (001) layers, 4.5 Å apart.", "This is the lowest state found from ten collinear starts. The list's distances and energies, per Mn, are from rougher runs with fewer k-points, on the structure relaxed from parallel spins. With the full k-points, and relaxed only where that promised a gain, this state lies 0.2 meV per Mn below parallel spins. Relaxing this order promised next to no gain, so its structure is the one to which the parallel start relaxed. The gap depends on the order: in r²SCAN+U+rVV10 and on the same k-points, another state, with a net moment of 5.0 μB per formula unit, has a gap that is 0.05 eV narrower. In the rougher runs, an opposed order at −0.2 meV per Mn has a gap in r²SCAN+U+rVV10 that is 0.10 eV wider than parallel spins'. The list leaves out further states, from −0.2 up."]}}